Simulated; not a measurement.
{"formula": "Sm", "space_group": "R-3m", "property": "relaxed structure and ground state", "method": {"name": "PBE0", "program": "our DFT code", "in_general": "The crystal is relaxed with density functional theory in our DFT code, a plane-wave PAW code, using PBE0, a hybrid functional with a quarter of exact exchange, with spin. DFT starts from a learned potential's guess (PET-MAD or PET-OMat) where that lies near the starting structure, and from the starting structure too where the guess goes far. A few collinear magnetic orders are tried wherever a moment survives, and the relaxation keeps the starting symmetry unless such an order lowers it. All this is at 0 K, for perfectly ordered crystals, without zero-point energy, spin–orbit coupling, a Hubbard U or long-range dispersion forces. Here r²SCAN relaxes each crystal first and searches its magnetic orders. PBE0 then relaxes it again on a coarser k-mesh, and its energy is corrected to the usual mesh by the change that r²SCAN shows between the two. In HSE06, where we tested it, that leaves an error of about 2 meV per atom in an insulator, and up to 20 in a metal. Where both functionals give a crystal no moments and a gap of over 0.15 eV, and r²SCAN shows that the coarser mesh displaces its structure, that is corrected in the same way.", "caveats": ["Holding 4f in the core can leave false steps in formation energy against La and Lu, which keep it in the valence. We haven't measured them in PBE0. A frozen 4f shell overstates the lanthanides' contraction. In our r²SCAN tests against measured cells, insulators' volumes were typically 2% too large with Pr or Nd and 1 to 2% too small with Dy to Tm, against 0.5% too large with Y, La or Lu.", "In a magnetic alloy or element, PBE0 has several states of the d orbitals, and one of lower symmetry may lie below this one. In our tests in HSE06 one did in four of eight such metals, by 0.04 to 0.21 eV per atom.", "Our PAW files hold the 4f electrons of Sm in the core, as those of a trivalent ion, so its 4f moments and levels are left out unless a method treats that shell by name."]}, "notes": ["Sm is calculated as trivalent, with its 4f electrons held in the core, so their moment and levels are left out. Its PAW file is pslibrary's, regenerated by Quantum ESPRESSO 7.5's atomic code with an added f projector that was set by agreement with VASP.", "Holding 4f in the core can leave false steps in formation energy against La and Lu, which keep it in the valence. We haven't measured them in PBE0. A frozen 4f shell overstates the lanthanides' contraction. In our r²SCAN tests against measured cells, insulators' volumes were typically 2% too large with Pr or Nd and 1 to 2% too small with Dy to Tm, against 0.5% too large with Y, La or Lu.", "In a magnetic alloy or element, PBE0 has several states of the d orbitals, and one of lower symmetry may lie below this one. In our tests in HSE06 one did in four of eight such metals, by 0.04 to 0.21 eV per atom.", "PBE0 began from r²SCAN's result, and ran on a coarser k-mesh. Its energy is corrected to the usual mesh by the change that r²SCAN shows between the two, which in a metal leaves it uncertain by 5 to 20 meV per atom."], "structure": {"cell": {"a": 3.716, "c": 26.742}, "sites": [["Sm", "3a", 0, 0, 0], ["Sm", "6c", 0, 0, 0.2228]], "relaxed_in": "PBE0", "starting_structure": "a measured one from the Crystallography Open Database", "before_relaxation": {"space_group": "R-3m", "cell": {"a": 3.621, "c": 26.249}, "sites": [["Sm", "3a", 0, 0, 0], ["Sm", "6c", 0, 0, 0.2222]]}}, "values": {"volume_Å3_per_atom": 35.54, "density_g_per_cm3": 7.02, "formation_energy_eV_per_atom": 0.0, "band_gap_eV": 0.0, "magnetic_order_without_4f_moments": "ferrimagnetic", "net_spin_moment_without_4f_moments_μB_per_formula_unit": 0.01, "largest_atomic_spin_moment_without_4f_moments_μB": 0.31}, "measured": ["Measured at an unlisted temperature: a = 3.621 Å and c = 26.249 Å (Daane et al., Acta Crystallographica, 1954; COD 9014498). The relaxed volume is 7.3% larger. In the measured cell, the relaxed fractional coordinates put every atom within 0.02 Å of its measured place."], "notes_on_the_results": {"notes": ["Relaxed Sm: space group R-3m, 3 atoms in the primitive cell, 35.54 Å³ per atom, 7.02 g/cm³", "Neighbours: Sm1 has 12 Sm (6 at 3.65 and 6 at 3.72 Å) [cuboctahedron]. Sm2 has 12 Sm (3 at 3.65, 3 at 3.69 and 6 at 3.72 Å) [anticuboctahedron].", "Formation energy: 0.000 eV per atom, from rhombohedral Sm (space group R-3m, with weak ferrimagnetic 5d moments in PBE0).", "Magnetism: ferrimagnetic, with a net moment of 0.01 μB per formula unit (μ₀M = 0.003 T). Spins are opposed in all of the Sm2–Sm2 pairs at 3.69 Å and in none at 3.72 Å. The moments within atomic spheres, whose radii are about 0.4 of each atom's shortest bond and so grow with it, are Sm2 ±0.31 μB. Sm's 4f moment is left out, since its 4f electrons are held in the core. This order is the lowest that a search in r²SCAN found from six collinear starts. In r²SCAN itself, the best order with opposed spins lies 21 meV per magnetic atom below the state without moments.", "r²SCAN had relaxed the crystal to 34.46 Å³ per atom.", "Band gap (PBE0): none, so it is a metal."]}, "run_times": {"this_calculation": ["Our DFT code, r²SCAN single point, 9 runs: from 6 s (3 atoms, 392 k-points, light settings) to 40 s (6 atoms, 196 k-points, spin-polarised, light settings) on 4 vCPUs, summing to 2.6 min.", "Our DFT code, r²SCAN single point (3 atoms, 2,700 k-points, spin-polarised): 27 s on 16 vCPUs (AMD EPYC).", "Our DFT code, r²SCAN relaxation, 3 runs (3 atoms, 432 k-points, spin-polarised): from 22 s to 68 s (both of those: 5 steps) on 4 vCPUs, summing to 1.9 min.", "Our DFT code, r²SCAN relaxation, 2 runs (3 atoms, 2,700 k-points, 4 steps): 8 s and 57 s (spin-polarised) on 16 vCPUs.", "Our DFT code, PBE0 single point, 2 runs (3 atoms, 432 k-points): 97 s and 13 min (spin-polarised) on 16 vCPUs (AMD EPYC).", "Our DFT code, PBE0 relaxation (3 atoms, 432 k-points, spin-polarised, 4 steps): 12 min on 16 vCPUs (AMD EPYC).", "Together these used 8.0 vCPU-hours."]}}